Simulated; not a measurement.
{"formula": "HgAs2", "space_group": "C2/m", "property": "electric field gradients and quadrupole couplings", "method": {"name": "r²SCAN+rVV10", "program": "dft", "known_error": "These runs use's own PAW data, which differ from the ground state's."}, "notes": ["The gradients are for atoms at rest. Vzz is the tensor's principal value of largest size. A coupling is the size of eQVzz/h, for the isotope's tabulated quadrupole moment Q (Stone, IAEA, INDC(NDS)-0833, 2021). A site's number counts its element's sites in the structure's order.", "Spin–orbit coupling is left out, which can move the gradients at and beside Hg. In our tests it moved some heavy elements' by next to nothing, and Bi's in Bi₂Se₃ by over half.", "We haven't compared a gradient at Hg with measurement, so the known error doesn't cover it."], "caution": "Some of these results are doubtful; see the notes after them.", "values": {"sites": {"Hg": {"Vzz_1e21_V_per_m2": -61.4, "asymmetry": 0.14, "Vzz_axis": "along its bonds to As and Hg", "isotope": "201Hg", "quadrupole_coupling_size_MHz": 575, "highest_NQR_line_MHz": 288}, "As1": {"Vzz_1e21_V_per_m2": -7.39, "asymmetry": 0.07, "isotope": "75As", "quadrupole_coupling_size_MHz": 55.6, "highest_NQR_line_MHz": 27.8}, "As2": {"Vzz_1e21_V_per_m2": -9.89, "asymmetry": 0.64, "isotope": "75As", "quadrupole_coupling_size_MHz": 74.4, "highest_NQR_line_MHz": 39.7}}}, "structure": {"cell": {"a": 8.097, "b": 3.63, "c": 10.056, "beta": 102.35}, "sites": [["Hg", "4i", 0.1453, 0, 0.0956], ["As", "4i", 0.1367, 0, 0.5847], ["As", "4i", 0.435, 0, 0.2709]], "relaxed_in": "r²SCAN+rVV10", "starting_structure": "a calculated one from the Alexandria database"}, "ground_state": {"method": "r²SCAN+rVV10", "program": "dft", "energy_above_hull_meV_per_atom": 18, "magnetic_order": "none"}, "notes_on_the_results": {"notes": ["At As1 and As2, a coarser mesh of k-points may change the gradient by up to a quarter, or by 0.04 × 10²¹ V/m² where it is small."]}, "run_times": {"this_property": ["r²SCAN+rVV10 single point with electric field gradients (6 atoms, 2,904 k-points): 73 s on 16 vCPUs (Intel Xeon).", "r²SCAN+rVV10 single point with electric field gradients on a coarser k-mesh as a check (6 atoms, 1,536 k-points): 44 s on 4 vCPUs (Intel Xeon).", "Together these used 22 vCPU-minutes."]}}